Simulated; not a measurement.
{"formula": "Cd4SiS6", "space_group": "Cc", "property": "surface energy and band edges", "of": {"face": "(2 0 1)", "terminations": ["S, with Cd at 0.19 Å and S at 0.61 Å beneath it as cut", "S, with Cd at 0.50 Å beneath it as cut"]}, "method": {"name": "r²SCAN on a slab", "program": "dft"}, "notes": ["The cut isn't flat, but goes round some atoms.", "The cut breaks 6.3 Cd–S (2.53 to 2.64 Å) and 0.9 Si–S (2.11 Å) bonds per nm², besides 0.9 Cd–S (3.31 Å) contacts, for the two new faces together.", "The slab's two sides differ, so its energy and stress are their means, and any pair of numbers is in the order of the terminations.", "The slab is bare and stoichiometric. A learned potential (PET-OMat) chose its cut.", "The remaining notes are on the crystal's structure and ground state.", "The gap in r²SCAN is typically 20 to 30% too narrow, by our tests."], "caution": "Some of these results are doubtful; see the notes after them.", "structure": {"cell": {"a": 12.432, "b": 7.097, "c": 12.457, "beta": 110.54}, "sites": [["Cd", "4a", 0, 0.0774, 0], ["Cd", "4a", 0.1319, 0.3023, 0.3446], ["Cd", "4a", 0.3167, 0.3879, 0.6926], ["Cd", "4a", 0.3441, 0.1056, 0.0043], ["Si", "4a", 0.0674, 0.23, 0.7549], ["S", "4a", 0.1116, 0.4719, 0.6768], ["S", "4a", 0.1373, 0.0131, 0.2068], ["S", "4a", 0.1405, 0.2703, 0.9354], ["S", "4a", 0.3222, 0.2485, 0.507], ["S", "4a", 0.3863, 0.2617, 0.2031], ["S", "4a", 0.4485, 0.2707, 0.8862]], "relaxed_in": "r²SCAN", "starting_structure": "a measured one from the Crystallography Open Database", "slab": {"atoms": 110, "thickness_A": 23.0, "surface_cell": {"a": 7.1, "b": 16.15, "gamma": 77.3}}}, "values": {"mean_surface_energy_J_per_m2": null, "ionisation_energy_eV": null, "electron_affinity_eV": null}, "ground_state": {"method": "r²SCAN", "program": "dft", "energy_above_hull_meV_per_atom": 0, "magnetic_order": "none"}, "notes_on_the_results": {"notes": ["As cut, the slab has an electric field inside, from a polar cut or from charge that passes between its sides, and it wasn't relaxed. Another termination of this face needn't have one. Such a field tilts a slab's levels, and makes its energy depend on its thickness. So its figures are unreliable, and none is given as a value."], "on_the_method": {"known_error": "None applies, since it gives no value."}}, "run_times": {"this_property": ["The learned potential PET-OMat, first guess at the structure, which DFT may not use (22 atoms): 12 s on 4 vCPUs (AMD EPYC).", "The learned potential PET-OMat, screening and relaxations of candidate slabs, 6 runs (at most 128 atoms): from 73 s (1 face) to 5.8 min (14 faces) on 16 vCPUs, summing to 22 min.", "r²SCAN single point, 30 runs: from 15 s (44 atoms, 20 k-points) to 6.5 min (132 atoms, 20 k-points, cell with vacuum) on 16 vCPUs (AMD EPYC), summing to 61 min.", "r²SCAN single point, 6 runs (22 atoms): from 36 s (24 k-points) to 67 s (30 k-points) on 4 vCPUs (Intel Xeon), summing to 5.1 min.", "r²SCAN single point with band energies, 2 runs (22 atoms, bands at 1 k-point): 30 s (15 k-points) and 44 s (24 k-points) on 4 vCPUs (Intel Xeon).", "HSE06 single point (22 atoms, 24 k-points): 34 s on 32 vCPUs (Intel Xeon).", "Together these used 23 vCPU-hours.", "These runs were for 9 cuts of its faces together."]}}